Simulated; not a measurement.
{"material": "amorphous SiO₂/largely crystalline HfO₂ with an oxide layer of 75% Ce and 25% Sc", "family": "dipole layers between amorphous silica and largely crystalline hafnia", "design": {"dopant": "Ce", "codopant": "Sc", "share": 25}, "added_cations_1e14_per_cm2": {"Ce": 5.44, "Sc": 1.81}, "method": "Learned potentials made this structure. NEP89 quenched the two films, and PET-MAD relaxed them, and then, with every mass set to 25 u, melted the middle of the stack at 5000 K, held it at 3200 K for 4.5 ps, cooled it to 1400 K in 9 ps and then to 100 K, and relaxed it. r²SCAN at 500 eV (PAW, Γ point, dipole correction) then relaxed it for up to 12 steps, towards 0.12 eV/Å. Atoms tagged 0 stayed where the potentials put them, and those tagged 2 moved as one body. The undoped stacks' and crystalline oxides' values were calculated beforehand in the DFT code, with the same PAW files. A threshold shift is the vacuum step of a blank, which is the same stack with a layer of HfO₂, less this stack's.", "check_against_measurements": "This method missed its check: for six elements, differences between mean shifts were 0.32 V off, where 0.25 was allowed and predicting no change gives 0.44. That supports a large change's direction, and not its size. The other quantities are unchecked. No measured shift was compared for Ce. Measured with Sc alone, in other stacks: −0.05 V for a whole film of its oxide, with fixed charge taken out (Adachi et al., ECS Transactions 11(4), 157, 2007).", "limits": "There is no silicon channel, gate metal or fixed charge, and the layer was put at the interface by hand. The potentials have no explicit long-range electrostatics. PET-MAD's energies favour large dipoles more than r²SCAN's do, so it probably exaggerates differences between layers. The slab's free faces can set its gap. The melt's height is fixed by an assumed volume for each oxide, which the added thickness mostly repeats.", "note": "This is one small glass. Its step scatters from glass to glass by 0.6 to 1.2 V, depending on the layer, so only the mean of many is a prediction. A state's shares are as the DFT code divides it among the atoms, and another division would give other shares.", "zero_of_the_shifts": "The blank only adds HfO₂ to HfO₂, which should shift nothing, yet its vacuum step lies 0.26 ± 0.05 V from that of the stack with no layer, for an unknown cause. So the zero of these shifts is unsure by about that much, and those from the blank were mostly more negative than the measured ones.", "threshold_shift_of_all_cells_V": {"mean": -0.376, "standard_error": 0.057, "cells": 125, "mean_from_the_stack_with_no_layer": -0.111}, "r2SCAN": {"vacuum_step_hafnia_less_silica_eV": -1.597, "slab_gap_eV": 1.608, "highest_filled_state_shares": {"O": 0.95, "Si": 0.0, "Hf": 0.04, "Sc": 0.0, "Ce": 0.0}, "lowest_empty_state_shares": {"O": 0.04, "Si": 0.0, "Hf": 0.0, "Sc": 0.0, "Ce": 0.96}, "threshold_shift_V": -0.093, "largest_force_left_eV_per_angstrom": 0.155, "dopants": {"Ce": {"effective_coordination_number": 5.5, "oxygen_bond_angstrom": 2.249, "share_of_its_oxygens_on_Si": 0.39, "share_of_its_oxygens_on_Hf": 0.54}, "Sc": {"effective_coordination_number": 4.59, "oxygen_bond_angstrom": 2.047, "share_of_its_oxygens_on_Si": 0.4, "share_of_its_oxygens_on_Hf": 0.4}}, "Si_O_Si_bridges": 41, "oxygens_on_one_Si": 14, "O_O_bonds": 0}, "structure_from_the_learned_potentials": {"cell_angstrom": [10.5, 10.5, 29.0], "elements": "O O O O O O O O O Si O O Si Si O Si Si Si O O O O O O O Si O O O O O Si O O O O O O O O O O Si Si Si O Si O O O Si O O O Si Si O O Si Si Si O Si O Si Si O O Si O Si Si O Hf O O O O O O O Hf Hf O O O Hf Hf O Hf O O O Hf Hf O Hf O O O Hf O O O O O O Hf O O O O Hf O O Hf O Hf Hf O O O O Hf O Hf O O O O O Hf O Hf Hf O Hf Hf O Hf O Hf O O Sc O O Ce O O Ce O Ce Ce O O O O Sc O O Ce O O Ce O O", "tags": "10010001001010111010110111011000110111100011001000000010111011111011000022212112122111212112221111111212121121222111112212211211122222122122212211111111111111111111111", "positions_angstrom": [[1.918, 2.3, 10.347], [7.977, 2.748, 6.805], [0.426, 9.484, 7.387], [2.409, 0.503, 14.98], [2.584, 2.646, 5.678], [4.185, 0.449, 6.139], [9.515, 9.741, 5.201], [1.676, 5.47, 9.866], [2.039, 4.202, 7.704], [7.746, 1.691, 8.001], [9.851, 2.844, 11.057], [6.371, 1.012, 7.544], [2.363, 0.997, 9.448], [0.568, 9.525, 5.761], [6.712, 5.471, 12.32], [5.36, 5.264, 9.55], [1.584, 6.459, 11.141], [9.56, 9.828, 8.175], [6.249, 10.111, 10.372], [1.297, 8.131, 5.264], [8.384, 6.038, 10.184], [3.931, 0.641, 9.622], [8.597, 4.931, 5.564], [1.536, 3.693, 12.549], [7.704, 2.185, 9.543], [0.862, 2.523, 11.59], [0.085, 3.268, 6.176], [0.593, 6.018, 12.342], [5.886, 6.661, 10.22], [8.351, 9.051, 7.42], [9.152, 0.88, 8.005], [5.559, 10.349, 6.797], [2.722, 4.1, 18.637], [1.14, 7.83, 10.461], [2.138, 6.81, 7.439], [1.417, 10.346, 10.071], [9.615, 9.336, 9.697], [7.268, 2.986, 11.912], [5.011, 3.687, 13.23], [9.245, 4.48, 8.148], [2.243, 1.184, 7.83], [7.773, 6.522, 7.515], [0.97, 4.931, 13.512], [3.754, 8.105, 12.0], [9.147, 3.828, 6.639], [1.614, 5.299, 5.381], [6.036, 3.984, 12.007], [8.038, 7.598, 5.178], [1.598, 0.23, 5.428], [6.657, 4.666, 8.774], [1.607, 3.85, 6.186], [4.051, 5.562, 8.697], [10.165, 6.702, 6.544], [6.602, 9.758, 5.657], [8.353, 2.161, 11.028], [1.216, 6.734, 6.104], [0.241, 4.698, 17.671], [5.086, 7.906, 12.917], [4.873, 9.804, 9.598], [2.69, 1.112, 6.261], [7.21, 6.61, 11.199], [3.115, 6.604, 11.741], [0.4, 9.234, 10.699], [4.033, 8.753, 10.536], [4.48, 0.836, 16.7], [8.066, 5.465, 8.695], [5.086, 4.144, 10.7], [8.472, 0.757, 11.821], [8.619, 6.443, 6.142], [5.19, 9.317, 8.029], [2.451, 5.576, 8.452], [8.099, 9.102, 5.808], [5.706, 4.064, 22.005], [4.236, 7.564, 23.392], [2.94, 2.317, 23.767], [4.345, 1.883, 19.945], [5.382, 9.314, 23.818], [10.241, 4.579, 14.512], [1.184, 2.882, 15.973], [8.235, 4.066, 21.815], [10.171, 0.167, 15.402], [6.822, 5.814, 22.295], [1.572, 2.317, 22.292], [1.466, 2.238, 20.186], [8.065, 4.286, 17.446], [1.237, 5.866, 20.258], [1.573, 9.316, 22.29], [1.124, 0.984, 16.617], [0.134, 2.314, 23.819], [6.05, 0.609, 19.584], [5.856, 0.983, 17.607], [2.941, 9.319, 23.765], [2.939, 5.82, 23.766], [4.236, 0.564, 23.395], [7.674, 7.845, 19.157], [3.124, 1.114, 17.603], [0.855, 4.164, 19.508], [6.903, 2.377, 20.228], [7.643, 7.959, 11.9], [7.839, 2.492, 15.718], [7.658, 4.105, 19.392], [2.986, 7.566, 21.807], [2.288, 5.466, 14.326], [5.381, 5.813, 23.817], [9.636, 7.994, 18.821], [8.19, 5.817, 23.771], [8.089, 0.458, 18.753], [6.198, 3.689, 16.413], [0.456, 4.067, 22.005], [4.064, 7.204, 15.668], [0.457, 7.566, 22.004], [0.134, 9.316, 23.818], [9.487, 7.566, 23.397], [4.521, 9.787, 16.188], [4.486, 5.822, 20.361], [9.719, 3.616, 16.252], [5.743, 3.958, 18.431], [1.044, 8.205, 18.349], [4.235, 4.063, 23.395], [8.236, 0.566, 21.813], [2.004, 9.09, 20.083], [8.192, 2.318, 23.772], [8.237, 7.565, 21.813], [2.755, 0.546, 19.621], [9.498, 3.202, 19.675], [6.823, 2.316, 22.297], [6.883, 9.315, 20.231], [7.403, 5.956, 19.993], [2.797, 7.12, 18.399], [2.986, 0.566, 21.809], [5.708, 0.566, 22.005], [9.488, 0.564, 23.396], [0.457, 0.566, 22.001], [1.571, 5.817, 22.291], [3.951, 7.668, 19.863], [5.382, 2.315, 23.822], [6.824, 9.315, 22.295], [9.71, 1.224, 19.46], [5.71, 7.565, 22.004], [9.486, 4.065, 23.399], [8.191, 9.318, 23.77], [4.254, 3.96, 19.843], [2.983, 4.066, 21.811], [0.133, 5.816, 23.82], [9.817, 0.205, 13.332], [4.225, 4.499, 16.04], [6.481, 5.328, 15.34], [8.096, 0.337, 16.359], [4.797, 1.996, 15.607], [4.755, 0.643, 12.875], [2.42, 8.681, 15.086], [4.403, 9.803, 19.533], [4.794, 5.777, 14.183], [3.425, 1.823, 13.658], [2.689, 8.873, 12.964], [0.882, 1.32, 12.661], [9.829, 1.836, 17.435], [5.606, 7.526, 18.6], [5.53, 8.157, 16.787], [10.439, 9.285, 12.225], [1.17, 7.09, 16.446], [6.651, 9.796, 12.436], [7.806, 10.205, 14.253], [1.714, 9.446, 16.924], [2.342, 5.329, 16.658], [7.415, 8.714, 17.18], [0.766, 0.242, 18.705]]}, "structure_after_r2SCAN": {"cell_angstrom": [10.5, 10.5, 29.0], "elements": "O O O O O O O O O Si O O Si Si O Si Si Si O O O O O O O Si O O O O O Si O O O O O O O O O O Si Si Si O Si O O O Si O O O Si Si O O Si Si Si O Si O Si Si O O Si O Si Si O Hf O O O O O O O Hf Hf O O O Hf Hf O Hf O O O Hf Hf O Hf O O O Hf O O O O O O Hf O O O O Hf O O Hf O Hf Hf O O O O Hf O Hf O O O O O Hf O Hf Hf O Hf Hf O Hf O Hf O O Sc O O Ce O O Ce O Ce Ce O O O O Sc O O Ce O O Ce O O", "tags": "10010001001010111010110111011000110111100011001000000010111011111011000022212112122111212112221111111212121121222111112212211211122222122122212211111111111111111111111", "positions_angstrom": [[2.043, 2.408, 10.28], [7.977, 2.748, 6.805], [0.426, 9.484, 7.387], [2.448, 0.61, 14.939], [2.584, 2.646, 5.678], [4.185, 0.449, 6.139], [9.515, 9.741, 5.201], [1.724, 5.538, 9.892], [2.039, 4.202, 7.704], [7.746, 1.691, 8.001], [9.955, 2.958, 10.91], [6.371, 1.012, 7.544], [2.427, 1.062, 9.426], [0.568, 9.525, 5.761], [6.801, 5.577, 12.295], [5.375, 5.303, 9.539], [1.72, 6.599, 11.107], [9.56, 9.828, 8.175], [6.357, 10.202, 10.247], [1.297, 8.131, 5.264], [8.423, 6.059, 10.163], [4.003, 0.731, 9.579], [8.597, 4.931, 5.564], [1.609, 3.841, 12.399], [7.721, 2.254, 9.515], [0.954, 2.654, 11.477], [0.085, 3.268, 6.176], [0.756, 6.225, 12.347], [5.924, 6.71, 10.184], [8.351, 9.051, 7.42], [9.152, 0.88, 8.005], [5.559, 10.349, 6.797], [3.17, 4.576, 18.443], [1.29, 7.958, 10.408], [2.138, 6.81, 7.439], [1.454, 10.468, 10.092], [9.668, 9.351, 9.698], [7.43, 3.111, 11.87], [5.197, 3.81, 13.246], [9.245, 4.48, 8.148], [2.243, 1.184, 7.83], [7.773, 6.522, 7.515], [1.161, 5.059, 13.405], [3.839, 8.275, 12.007], [9.147, 3.828, 6.639], [1.614, 5.299, 5.381], [6.165, 4.064, 11.987], [8.038, 7.598, 5.178], [1.598, 0.23, 5.428], [6.657, 4.666, 8.774], [1.607, 3.85, 6.186], [4.051, 5.562, 8.697], [10.165, 6.702, 6.544], [6.602, 9.758, 5.657], [8.468, 2.269, 10.944], [1.216, 6.734, 6.104], [0.68, 5.007, 17.555], [5.219, 8.041, 12.85], [4.935, 9.892, 9.561], [2.69, 1.112, 6.261], [7.267, 6.7, 11.139], [3.252, 6.748, 11.72], [0.469, 9.313, 10.675], [4.116, 8.887, 10.544], [4.699, 0.889, 16.502], [8.066, 5.465, 8.695], [5.146, 4.214, 10.733], [8.625, 0.868, 11.72], [8.619, 6.443, 6.142], [5.19, 9.317, 8.029], [2.451, 5.576, 8.452], [8.099, 9.102, 5.808], [6.233, 4.505, 21.802], [4.764, 8.006, 23.189], [3.468, 2.759, 23.564], [4.846, 2.281, 19.689], [5.91, 9.755, 23.615], [10.466, 4.787, 14.446], [1.445, 3.127, 15.96], [8.763, 4.507, 21.612], [10.272, 0.474, 15.316], [7.35, 6.255, 22.093], [2.099, 2.759, 22.09], [2.226, 2.82, 20.061], [8.542, 4.986, 17.402], [1.624, 6.374, 19.97], [2.1, 9.757, 22.087], [1.251, 1.234, 16.583], [0.661, 2.755, 23.616], [6.381, 0.944, 19.345], [6.091, 1.181, 17.345], [3.469, 9.76, 23.562], [3.467, 6.262, 23.563], [4.763, 1.006, 23.192], [8.031, 8.261, 18.881], [3.392, 1.281, 17.427], [1.31, 4.551, 19.379], [7.571, 2.641, 19.968], [7.718, 8.049, 11.82], [8.008, 3.192, 15.628], [8.127, 4.572, 19.318], [3.513, 8.007, 21.605], [2.555, 5.43, 14.179], [5.908, 6.255, 23.615], [9.972, 8.195, 18.665], [8.718, 6.258, 23.569], [8.363, 0.581, 18.486], [6.708, 4.517, 16.395], [0.983, 4.508, 21.803], [4.147, 7.305, 15.456], [0.984, 8.008, 21.802], [0.662, 9.757, 23.615], [10.014, 8.007, 23.195], [4.734, 9.803, 16.098], [4.964, 6.197, 20.205], [9.987, 3.949, 16.216], [6.249, 4.378, 18.392], [1.419, 8.254, 18.438], [4.762, 4.505, 23.193], [8.764, 1.007, 21.61], [2.264, 9.557, 19.894], [8.72, 2.759, 23.57], [8.765, 8.006, 21.611], [3.1, 0.969, 19.446], [9.976, 3.609, 19.499], [7.351, 2.758, 22.095], [7.221, 9.651, 20.046], [7.808, 6.404, 19.896], [3.326, 7.496, 18.202], [3.513, 1.008, 21.606], [6.235, 1.008, 21.803], [10.016, 1.006, 23.193], [0.985, 1.007, 21.799], [2.098, 6.259, 22.089], [4.506, 8.023, 19.623], [5.91, 2.756, 23.619], [7.351, 9.757, 22.092], [9.762, 1.621, 19.351], [6.237, 8.006, 21.802], [10.013, 4.506, 23.196], [8.719, 9.76, 23.568], [4.639, 4.342, 19.696], [3.511, 4.508, 21.608], [0.66, 6.258, 23.617], [9.954, 0.336, 13.255], [4.709, 4.658, 15.862], [6.665, 6.309, 15.48], [8.226, 0.658, 16.181], [4.823, 1.861, 15.229], [4.907, 0.693, 12.624], [2.575, 8.9, 15.222], [4.762, 10.171, 19.39], [4.904, 5.983, 13.961], [3.564, 1.842, 13.514], [2.811, 8.998, 13.015], [0.971, 1.472, 12.571], [9.86, 2.146, 17.247], [6.058, 7.753, 18.298], [5.975, 8.112, 16.396], [10.525, 9.354, 12.208], [1.512, 7.296, 16.391], [6.79, 9.946, 12.298], [7.929, 10.478, 14.147], [1.682, 9.703, 17.067], [2.684, 5.48, 16.47], [7.736, 9.027, 16.891], [1.038, 1.057, 18.728]]}, "run_times": ["melt and quench of 2 cells with the learned potential PET-MAD, 64 runs (167 atoms): 2,553 to 7,236 s each on 4 vCPUs (AMD EPYC, Intel Xeon).", "r²SCAN relaxation, 128 runs (167 atoms): 514 to 8,829 s each on 16 vCPUs (AMD EPYC, Intel Xeon).", "HSE06 single point, 4 runs (167 atoms): 463 to 1,348 s each on 16 vCPUs (AMD EPYC, Intel Xeon)."]}